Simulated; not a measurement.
{"formula": "MgCdTe2", "space_group": "Amm2", "property": "surface energy and band edges", "of": {"face": "(0 1 0)", "termination": "half a plane of CdTe, with MgTe at 2.32 Å beneath it as cut"}, "method": {"name": "r²SCAN+rVV10 on a slab, with HSE06 for the band edges that are marked so", "program": "dft", "known_error": "In our tests on ten faces, ionisation energies were on average 0.4 eV off in HSE06 and 0.8 in r²SCAN, and up to 1.1 and 1.7 too low (MgO), and seven faces' affinities 0.3 and 0.4 eV off on average, and up to 0.9 and 1.2; the surface energy is untested."}, "notes": ["The band edges are the crystal's own, and leave out the face's states in the gap.", "The cut leaves half of one plane on each side, and a face that ends in a whole plane can have very different values.", "The cut breaks 3.4 Cd–Te (2.80 Å) bonds per nm², for the two new faces together.", "The slab is bare and stoichiometric. A learned potential (PET-OMat) chose its cut and starting positions, from which r²SCAN+rVV10 relaxed it, with its middle held. A reconstruction may have been missed.", "The remaining notes are on the crystal's structure and ground state.", "The gap in r²SCAN+rVV10 is typically 20 to 30% too narrow, by our tests.", "With spin–orbit coupling a gap in r²SCAN+rVV10 is usually too narrow, so it needn't be nearer the real one than the gap without."], "caution": "The crystal's structure or ground state is in some doubt; see the notes after the results.", "structure": {"cell": {"a": 4.646, "b": 9.172, "c": 12.755}, "sites": [["Mg", "2a", 0, 0, 0], ["Mg", "2a", 0, 0, 0.2619], ["Cd", "4e", 0.5, 0.246, 0.5106], ["Te", "2b", 0.5, 0, 0.3804], ["Te", "2b", 0.5, 0, 0.8739], ["Te", "4d", 0, 0.2512, 0.1382]], "relaxed_in": "r²SCAN+rVV10", "starting_structure": "a calculated one from the Alexandria database", "slab": {"atoms": 40, "thickness_A": 22.9, "surface_cell": {"a": 4.65, "b": 12.75, "gamma": 90.0}}}, "values": {"surface_energy_J_per_m2": 0.36, "ionisation_energy_eV": 5.16, "electron_affinity_eV": 3.29, "ionisation_energy_hse06_eV": 5.35, "electron_affinity_hse06_eV": 3.12, "gap_at_face_eV": 1.75, "empty_surface_states_below_conduction_bottom_eV": 0.11, "tensile_surface_stress_averaged_over_directions_N_per_m": 0.1, "outer_atoms_move_out_from_slab_middle_A": {"Te": -0.01, "Cd": -0.49}}, "ground_state": {"method": "r²SCAN+rVV10", "program": "dft", "energy_above_hull_meV_per_atom": 71, "magnetic_order": "none"}, "notes_on_the_results": {"notes": ["The values leave out spin–orbit coupling, which takes the crystal's gap from 1.87 to 1.65 eV, and can move both band edges.", "The remaining notes are on the crystal's structure and ground state.", "Another structure of this formula, one from the Materials Project in space group R3m, lies 68 meV per atom below the crystal."]}, "run_times": {"this_property": ["The learned potential PET-OMat, first guess at the structure, which DFT may not use (8 atoms): 8 s on 4 vCPUs (Intel Xeon).", "The learned potential PET-OMat, screening and relaxations of candidate slabs, 3 runs (at most 128 atoms): from 41 s (1 face) to 4.3 min (13 faces) on 16 vCPUs, summing to 5.7 min.", "r²SCAN+rVV10 relaxation in a fixed cell, 6 runs (cell with vacuum): from 31 s (32 atoms, 4 k-points, 6 steps) to 2.0 min (32 atoms, 6 k-points, 16 steps) on 16 vCPUs (AMD EPYC), summing to 6.5 min.", "r²SCAN+rVV10 single point, 7 runs: from 12 s (8 atoms, 60 k-points) to 61 s (24 atoms, 10 k-points, cell with vacuum) on 4 vCPUs (AMD EPYC), summing to 3.2 min.", "r²SCAN+rVV10 single point, 13 runs: from 18 s (24 atoms, 15 k-points, cell with vacuum) to 1.7 min (48 atoms, 36 k-points, cell with vacuum) on 16 vCPUs, summing to 11 min.", "r²SCAN+rVV10 single point with band energies, 2 runs (cell with vacuum): 75 s (48 atoms, 9 k-points, bands at 12 k-points) and 91 s (40 atoms, 10 k-points, bands at 18 k-points) on 16 vCPUs (AMD EPYC).", "r²SCAN+rVV10 single point with band energies (8 atoms, 45 k-points, bands at 1 k-point): 10 s on 4 vCPUs (AMD EPYC).", "HSE06 single point with band energies (8 atoms, 45 k-points, bands at 3 k-points): 26 s on 16 vCPUs (AMD EPYC).", "HSE06 single point, 2 runs (cell with vacuum): 49 s (24 atoms, 3 k-points) and 80 s (32 atoms, 4 k-points) on 16 vCPUs (AMD EPYC).", "Together these used 7.9 vCPU-hours.", "These runs were for 4 cuts of its faces together."]}}